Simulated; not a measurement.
{"formula": "Al2CO", "space_group": "R-3m", "property": "band gap under pressure", "method": {"name": "r²SCAN, from cells of slightly less and more volume with the shape and atoms relaxed, at 0 K", "program": "dft", "known_error": "In our tests of r²SCAN on nine mostly stiff crystals without moments, the gap's dE/d ln V was on average 1.0 eV from the measured one and its dE/dP 7 meV per GPa, though a soft crystal's error per GPa can be many times that."}, "notes": ["The remaining notes are on the crystal's structure and ground state.", "The gap in r²SCAN is typically 20 to 30% too narrow, by our tests."], "structure": {"cell": {"a": 3.063, "c": 29.256}, "sites": [["Al", "3a", 0, 0, 0], ["Al", "3b", 0, 0, 0.5], ["Al", "6c", 0, 0, 0.2374], ["C", "6c", 0, 0, 0.1225], ["O", "6c", 0, 0, 0.3019]], "relaxed_in": "r²SCAN", "starting_structure": "a calculated one from the Alexandria database"}, "values": {"gap_slope_with_pressure_meV_per_GPa": 19.3, "gap_slope_with_log_volume_eV": -3.93, "least_direct_gap_slope_with_log_volume_eV": -3.93, "hydrostatic_bulk_modulus_GPa": 204}, "ground_state": {"method": "r²SCAN", "program": "dft", "energy_above_hull_meV_per_atom": 85, "band_gap_eV": 1.21, "magnetic_order": "none"}, "notes_on_the_results": {"notes": ["With 2% less and more volume (steps of 0.02 in ln V), and the shape and atoms relaxed, the pressure changes by +4.23 and −3.91 GPa, which is a bulk modulus of 204 GPa. Each 1% of volume changes a by 0.33% and c by 0.34%.", "The r²SCAN gap changes by +80 meV when squeezed and by −78 meV when stretched, so dE/d ln V is −3.93 eV and dE/dP is 19.3 meV per GPa.", "The gap stays direct, so the least direct gap has nearly the same slope."]}, "run_times": {"this_property": ["r²SCAN relaxation in a fixed cell, 5 runs (8 atoms, 432 k-points): from 8 s (2 steps) to 14 s (4 steps) on 4 vCPUs (AMD EPYC), summing to 56 s.", "r²SCAN single point with band energies, 3 runs (8 atoms, 128 k-points, bands at 41 k-points): 7 to 8 s each on 4 vCPUs (AMD EPYC), summing to 22 s.", "Together these used 5.2 vCPU-minutes."]}}